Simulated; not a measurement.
{"formula": "ScAlV2O6", "space_group": "P1", "property": "Bader charges", "method": {"name": "r²SCAN+U (U = 1 eV on V), with Bader's analysis of the density", "program": "our DFT code", "known_error": "In our tests on over 100 crystals, our DFT code's and VASP's mean charges of an element differed by 0.01 e in the median, and by about 0.3 e at most, in perchlorates, where our DFT code's match a calculation with all the electrons."}, "notes": ["A Bader charge is not an oxidation state: in a salt it's usually smaller, and in an alloy it also counts how the atoms share the space.", "Our own script averages the atoms' charges, and gives any maximum of the density on a bond between two like atoms of a non-metal or metalloid to those atoms.", "The remaining notes are on the crystal's structure and ground state.", "In our tests on oxides, the gap in r²SCAN with a U missed measured ones by 0.5 eV on average, and was about as often too wide as too narrow.", "r²SCAN+U can choose the wrong magnetic order, or give one to a crystal that really has none.", "With a U, an order of the d orbitals can distort a crystal far more than it really does."], "caution": "The crystal's structure or ground state is in some doubt; see the notes after the results.", "structure": {"cell": {"a": 5.037, "b": 5.049, "c": 5.399, "alpha": 63.01, "beta": 62.3, "gamma": 60.69}, "sites": [["Sc", "1a", 0, 0, 0], ["Al", "1a", 0.5159, 0.5048, 0.4778], ["V", "1a", 0.2099, 0.1982, 0.3827], ["V", "1a", 0.718, 0.703, 0.8681], ["O", "1a", 0.1291, 0.4219, 0.6693], ["O", "1a", 0.3244, 0.9002, 0.1849], ["O", "1a", 0.4289, 0.7839, 0.6702], ["O", "1a", 0.5937, 0.3142, 0.1909], ["O", "1a", 0.7968, 0.1314, 0.6624], ["O", "1a", 0.8997, 0.5985, 0.1836]], "relaxed_in": "r²SCAN+U (U = 1 eV on V)", "starting_structure": "a calculated one from the Alexandria database"}, "values": {"mean_charges_e": {"Sc": 2.08, "Al": 2.59, "V": 1.94, "O": -1.42}, "mean_basin_volumes_Å3": {"Sc": 8.3, "Al": 3.3, "V": 8.0, "O": 12.3}}, "ground_state": {"method": "r²SCAN+U", "program": "our DFT code", "energy_above_hull_meV_per_atom": 51, "magnetic_order": "ferromagnetic"}, "notes_on_the_results": {"notes": ["The remaining notes are on the crystal's structure and ground state.", "The crystal's relaxation began in space group R3 with 10 atoms in the primitive cell, and didn't keep that symmetry."]}, "run_times": {"this_property": ["Our DFT code, r²SCAN+U single point with Bader charges (20 atoms, 256 k-points, spin-polarised): 2.4 min on 16 vCPUs (AMD EPYC)."]}}